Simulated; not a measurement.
{"formula": "BaSn5", "space_group": "P6/mmm", "property": "surface energy and work function", "of": {"face": "(1 0 -1 0)", "terminations": ["BaSn, with 2 Sn at 1.56 Å beneath it as cut", "2 Sn, with 2 Sn at 1.56 Å beneath it as cut"]}, "method": {"name": "r²SCAN on a slab", "program": "dft", "known_error": "In our r²SCAN tests, work functions were 0.2 eV too low on average and up to 0.7 (37 faces of 16 crystals), and five elements' mean surface energies within 21% of measurement; compounds' are untested."}, "notes": ["The surface stress is rough: in our test on one face of a metal, it went from 0.8 to 1.9 N/m with the mesh and the thickness.", "The cut breaks 20.5 Sn–Sn (3.12 to 3.45 Å) and 15.4 Ba–Sn (3.78 Å) bonds per nm², for the two new faces together.", "The slab's two sides differ, so its energy and stress are their means, and any pair of numbers is in the order of the terminations.", "The slab is bare and stoichiometric. A learned potential (PET-OMat) chose its cut and starting positions, from which r²SCAN relaxed it, with its middle held. A reconstruction may have been missed, and no other thickness was tried.", "The values leave out spin–orbit coupling.", "The remaining notes are on the crystal's structure and ground state.", "A real form can lie above another if it is made at high pressure or temperature. DFT can also misrank two forms, as r²SCAN puts rutile above anatase, and hcp Co above bcc.", "r²SCAN puts grey tin, the reference for Sn, about 0.1 eV per atom too far below white tin, the metal (against the real difference in Mehl et al., arXiv:2010.07168). So a metal's formation energy can be about 0.1 eV too high for each Sn atom, as our fit to measured intermetallics also finds, with a wide scatter. That changes its energy above the hull only where elemental Sn is a competing phase."], "caution": "Some of these results are doubtful; see the notes after them.", "structure": {"cell": {"a": 5.395, "c": 7.233}, "sites": [["Ba", "1a", 0, 0, 0], ["Sn", "1b", 0, 0, 0.5], ["Sn", "4h", "1/3", "2/3", 0.2966]], "relaxed_in": "r²SCAN", "starting_structure": "a calculated one from the Materials Project", "slab": {"atoms": 18, "thickness_A": 14.0, "surface_cell": {"a": 5.4, "b": 7.23, "gamma": 90.0}}}, "values": {"mean_surface_energy_J_per_m2": 0.44, "work_function_eV": [2.77, 4.22], "mean_tensile_surface_stress_averaged_over_directions_N_per_m": 0.0, "outer_atoms_move_out_from_slab_middle_A": [{"Ba": -0.48, "Sn": -0.35}, {"Sn": -0.2}]}, "ground_state": {"method": "r²SCAN", "program": "dft", "energy_above_hull_meV_per_atom": 69, "magnetic_order": "none"}, "notes_on_the_results": {"notes": ["The final run, on a finer mesh than the relaxation's, leaves forces of up to 0.09 eV/Å, so the moves are rough.", "Another cut of this face, which the learned potential puts about as low or lower, wasn't calculated to the end or failed a check.", "The remaining notes are on the crystal's structure and ground state.", "Another structure of this formula, one built by analogy with a form of BaGe₅, in space group Imma, lies 20 meV per atom below the crystal."]}, "run_times": {"this_property": ["The learned potential PET-OMat, first guess at the structure, which DFT may not use (6 atoms): 14 s on 4 vCPUs (AMD EPYC).", "The learned potential PET-OMat, screening and relaxations of candidate slabs, 3 runs (at most 112 atoms): from 23 s (1 face) to 4.6 min (13 faces) on 16 vCPUs (AMD EPYC), summing to 5.9 min.", "r²SCAN relaxation in a fixed cell, 4 runs (cell with vacuum): from 23 s (18 atoms, 35 k-points, 5 steps) to 60 s (36 atoms, 20 k-points, 5 steps) on 16 vCPUs (AMD EPYC), summing to 2.5 min.", "r²SCAN single point, 6 runs: from 14 s (12 atoms, 594 k-points) to 70 s (30 atoms, 48 k-points, cell with vacuum) on 16 vCPUs (AMD EPYC), summing to 4.4 min.", "r²SCAN single point, 2 runs (6 atoms): 62 s (1,200 k-points) and 70 s (1,232 k-points) on 4 vCPUs (AMD EPYC).", "Together these used 3.6 vCPU-hours.", "These runs were for 4 cuts of its faces together."]}}